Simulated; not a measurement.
{"formula": "AgMg3Se4", "space_group": "Pm-3m", "property": "Bader charges", "method": {"name": "r²SCAN, with Bader's analysis of the density", "program": "our DFT code", "known_error": "In our tests on over 100 crystals, our DFT code's and VASP's mean charges of an element differed by 0.01 e in the median, and by about 0.3 e at most, in perchlorates, where our DFT code's match a calculation with all the electrons."}, "notes": ["Sites are numbered by element in the order of the structure's list, and are given only where an element's atoms differ by 0.05 e or more.", "A Bader charge is not an oxidation state: in a salt it's usually smaller, and in an alloy it also counts how the atoms share the space.", "Our own script averages the atoms' charges, and gives any maximum of the density on a bond between two like atoms of a non-metal or metalloid to those atoms.", "Electrons between the atoms, as in an electride, count as an atom's unless the density has a maximum there."], "structure": {"cell": {"a": 5.477}, "sites": [["Ag", "1a", 0, 0, 0], ["Mg", "3c", 0, 0.5, 0.5], ["Se", "1b", 0.5, 0.5, 0.5], ["Se", "3d", 0.5, 0, 0]], "relaxed_in": "r²SCAN", "starting_structure": "a calculated one, made by putting other elements into a structure from the Materials Project or the Crystallography Open Database and relaxing it with the learned potential PET-OMat"}, "values": {"mean_charges_e": {"Ag": 0.43, "Mg": 1.69, "Se": -1.37}, "charges_of_unlike_sites_e": {"Se1": -1.69, "Se2": -1.27}, "mean_basin_volumes_Å3": {"Ag": 17.5, "Mg": 6.1, "Se": 32.1}}, "ground_state": {"method": "r²SCAN", "program": "our DFT code", "energy_above_hull_meV_per_atom": 22, "magnetic_order": "none"}, "run_times": {"this_property": ["Our DFT code, r²SCAN single point with Bader charges (8 atoms, 9×9×9 k-mesh): 6 s on 4 vCPUs (AMD EPYC)."]}}